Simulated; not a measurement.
{"formula": "Cu3TaSe2S2", "space_group": "Cmm2", "property": "phonon spectrum", "method": {"name": "harmonic phonons by finite displacements in r²SCAN", "program": "The DFT code for the forces and phonopy 4.13 for the interpolation, with our own scripts for the force constants and sums", "known_error": "In our tests of r²SCAN on insulators without moments, the highest optical frequency at Γ, without any longitudinal shift, was typically 1.3% from the measured one (91 crystals) and the entropy at 298 K 1.2% (62), with nine in ten within about 6 and 4%, but one soft polar mode was 30% too low."}, "notes": ["The force constants are from frozen waves at 6 distinct wavevectors, on a superlattice that is at least 11 Å across.", "The LO–TO splitting is from Born charges and ε∞ found by perturbation theory with r²SCAN.", "The optical frequencies at Γ are without the shift of the longitudinal modes.", "The sums over the modes are given whether or not the crystal survives to each temperature, and leave out anharmonicity and thermal expansion.", "An instability between the calculated wavevectors could be missed, as could a weak one to a uniform strain.", "The Debye temperature is that of a Debye spectrum with the same mean frequency, and can lie far from the usual one, which rests on the sound waves.", "The dispersion's lines are in the reciprocal axes of the conventional cell, and run from Γ up to the wave that doubles the primitive cell. A point with * is interpolated, which is least sure for the lowest branches, and can make a real mode imaginary. At ζ = 0 the longitudinal modes have their shift for that direction.", "Wavevectors q are in the reciprocal axes of the conventional cell.", "The values leave out spin–orbit coupling.", "The remaining notes are on the crystal's structure and ground state.", "r²SCAN puts Cu's and Ag's filled d levels too high, so such a compound's gap is typically 0.6 to 1.1 eV too narrow, and can close."], "structure": {"cell": {"a": 7.772, "b": 8.015, "c": 5.574}, "sites": [["Cu", "2a", 0, 0, 0], ["Cu", "4c", 0.25, 0.25, 0.4826], ["Ta", "2a", 0, 0, 0.4961], ["Se", "4d", 0.258, 0, 0.7446], ["S", "4e", 0, 0.2335, 0.2534]], "relaxed_in": "r²SCAN", "starting_structure": "a calculated one from the Materials Project"}, "values": {"has_imaginary_modes": false, "highest_frequency_cm-1": 415, "optical_frequencies_at_gamma_cm-1": [79, 81, 83, 118, 120, 120, 153, 153, 157, 159, 167, 172, 179, 241, 254, 260, 261, 273, 288, 405, 411], "highest_longitudinal_frequency_at_gamma_cm-1": 415, "frequencies_at_zone_boundary_cm-1": {"q = (0, 0, 1/2)": [39, 40, 68, 75, 79, 85, 118, 122, 127, 142, 150, 157, 160, 170, 170, 183, 242, 253, 255, 261, 280, 285, 404, 414], "q = (1/2, 1/2, 0)": [39, 42, 71, 71, 80, 85, 120, 121, 127, 143, 151, 156, 164, 166, 170, 180, 242, 254, 259, 263, 270, 290, 408, 410], "q = (1, 0, 0)": [42, 60, 71, 76, 84, 88, 124, 127, 128, 129, 148, 160, 165, 165, 169, 182, 244, 250, 260, 262, 273, 291, 410, 411], "q = (1/2, 1/2, 1/2)": [42, 60, 74, 74, 85, 86, 123, 125, 127, 131, 149, 157, 164, 170, 172, 182, 241, 253, 259, 261, 275, 288, 408, 412], "q = (1, 0, 1/2)": [44, 46, 46, 87, 91, 95, 123, 126, 132, 133, 133, 166, 168, 169, 172, 182, 242, 250, 262, 266, 274, 289, 412, 414]}, "dispersion_cm-1": {"(ζ, 0, 0)": {"ζ = 0": [0, 0, 0, 79, 81, 83, 118, 120, 120, 153, 153, 157, 159, 167, 172, 179, 241, 254, 260, 261, 273, 293, 405, 411], "ζ = 1/4*": [19, 25, 37, 79, 80, 82, 119, 121, 121, 151, 155, 155, 161, 168, 171, 179, 241, 255, 259, 262, 272, 292, 406, 410], "ζ = 1/2*": [37, 46, 64, 75, 79, 81, 121, 122, 123, 148, 148, 157, 163, 169, 169, 179, 242, 255, 256, 263, 271, 291, 407, 410], "ζ = 3/4*": [48, 53, 72, 77, 81, 82, 123, 124, 126, 138, 148, 159, 164, 167, 169, 181, 243, 252, 259, 261, 273, 291, 409, 410], "ζ = 1": [42, 60, 71, 76, 84, 88, 124, 127, 128, 129, 148, 160, 165, 165, 169, 182, 244, 250, 260, 262, 273, 291, 410, 411]}, "(0, ζ, 0)": {"ζ = 0": [0, 0, 0, 79, 81, 83, 118, 120, 120, 153, 153, 157, 159, 167, 172, 179, 241, 254, 260, 261, 273, 288, 411, 414], "ζ = 1/4*": [20, 25, 36, 77, 79, 83, 119, 120, 122, 149, 152, 158, 160, 167, 171, 180, 241, 253, 261, 261, 273, 288, 410, 413], "ζ = 1/2*": [38, 45, 65, 71, 78, 82, 121, 122, 124, 142, 152, 160, 163, 167, 168, 181, 242, 252, 262, 262, 272, 290, 410, 412], "ζ = 3/4*": [47, 53, 69, 79, 81, 83, 124, 124, 126, 134, 150, 160, 165, 165, 168, 182, 243, 251, 261, 262, 273, 291, 409, 411], "ζ = 1": [42, 60, 71, 76, 84, 88, 124, 127, 128, 129, 148, 160, 165, 165, 169, 182, 244, 250, 260, 262, 273, 291, 410, 411]}, "(0, 0, ζ)": {"ζ = 0": [0, 0, 0, 79, 81, 83, 118, 120, 120, 153, 153, 157, 159, 167, 172, 179, 241, 254, 260, 261, 275, 288, 405, 415], "ζ = 1/8*": [13, 14, 29, 78, 81, 82, 118, 120, 121, 152, 153, 157, 159, 167, 172, 180, 241, 254, 259, 261, 276, 287, 405, 415], "ζ = 1/4*": [26, 26, 54, 75, 80, 83, 118, 121, 123, 149, 152, 157, 159, 168, 171, 181, 241, 255, 256, 261, 278, 287, 405, 414], "ζ = 3/8*": [35, 36, 70, 72, 77, 85, 118, 122, 125, 144, 151, 157, 160, 169, 171, 183, 242, 254, 255, 261, 280, 286, 404, 414], "ζ = 1/2": [39, 40, 68, 75, 79, 85, 118, 122, 127, 142, 150, 157, 160, 170, 170, 183, 242, 253, 255, 261, 280, 285, 404, 414]}}, "density_of_states": {"bin_width_cm-1": 25, "percent_of_modes": [0, 5, 10, 10, 9, 10, 18, 4, 0, 4, 16, 5, 0, 0, 0, 0, 8]}, "mean_frequency_cm-1": 179, "mean_frequency_by_element_cm-1": {"Cu": 129, "Ta": 163, "Se": 163, "S": 278}, "debye_temperature_of_the_mean_frequency_K": 343, "widest_gap_cm-1": 111, "branch_groups": [{"branches": 6, "range_cm-1": [0, 95], "kinetic_energy_percent": {"Cu": 52, "Se": 24, "Ta": 16}}, {"branches": 9, "range_cm-1": [118, 172], "kinetic_energy_percent": {"Cu": 52, "Se": 32, "Ta": 13}}, {"branches": 1, "range_cm-1": [179, 183], "kinetic_energy_percent": {"Cu": 62, "Se": 35}}, {"branches": 1, "range_cm-1": [241, 244], "kinetic_energy_percent": {"S": 84, "Cu": 13}}, {"branches": 5, "range_cm-1": [250, 293], "kinetic_energy_percent": {"S": 53, "Se": 27, "Ta": 11}}, {"branches": 2, "range_cm-1": [404, 415], "kinetic_energy_percent": {"S": 85, "Ta": 13}}], "zero_point_energy_meV_per_atom": 33.3, "vibrational_free_energy_meV_per_atom": {"50 K": 33, "100 K": 28, "200 K": 9, "298 K": -21, "600 K": -156, "1000 K": -394}, "vibrational_entropy_J_per_K_mol_atoms": {"50 K": 4.3, "100 K": 12.1, "200 K": 25.0, "298 K": 33.9, "600 K": 50.6, "1000 K": 63.2}, "isochoric_heat_capacity_J_per_K_mol_atoms": {"50 K": 7.6, "100 K": 15.2, "200 K": 21.3, "298 K": 23.1, "600 K": 24.5, "1000 K": 24.8}, "isochoric_specific_heat_at_298_K_J_per_g_K": 0.311, "mean_on_site_force_constant_N_per_m": {"Cu": 75, "Ta": 408, "Se": 149, "S": 165}, "rms_displacement_along_one_axis_at_298_K_Å": {"Cu": 0.121, "Ta": 0.079, "Se": 0.1, "S": 0.1}, "rms_displacement_along_one_axis_at_0_K_Å": {"Cu": 0.051, "Ta": 0.03, "Se": 0.042, "S": 0.05}, "rms_displacement_by_axis_at_298_K_Å": {"Cu": {"a": 0.118, "b": 0.123, "c": 0.121}, "Ta": {"a": 0.077, "b": 0.08, "c": 0.079}, "Se": {"a": 0.092, "b": 0.107, "c": 0.101}, "S": {"a": 0.104, "b": 0.094, "c": 0.1}}}, "ground_state": {"method": "r²SCAN", "program": "dft", "energy_above_hull_meV_per_atom": 0, "magnetic_order": "none"}, "notes_on_the_results": {"notes": ["The zone's boundary is listed only where a wave doubles the cell. The softest mode there has 33% of its kinetic energy on Cu, 30% on Se and 30% on Ta, and moves the atoms mostly along b. Cu moves furthest."]}, "run_times": {"this_property": ["r²SCAN single point, 15 runs (8 atoms, 128 k-points): 19 to 30 s each on 4 vCPUs (AMD EPYC), summing to 6.2 min.", "r²SCAN single point, 49 runs (16 atoms): from 10 s to 19 s (both of those: 4×4×4 k-mesh) on 16 vCPUs (AMD EPYC), summing to 12 min.", "r²SCAN DFPT permittivity and Born charges with their ground state (8 atoms, 96 k-points, further k-points of its own for the field's response): 27 s on 16 vCPUs (AMD EPYC).", "phonopy, phonon spectrum and thermal properties from given force constants (8 atoms): 2 s on 4 vCPUs (AMD EPYC).", "phonopy, phonon density of states from given force constants (8 atoms): 2 s on 4 vCPUs (AMD EPYC).", "phonopy, phonon dispersion from given force constants (8 atoms): 2 s on 4 vCPUs (AMD EPYC).", "Together these used 3.9 vCPU-hours."]}}